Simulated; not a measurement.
{"formula": "Mg3Cu", "space_group": "Pnma", "property": "plasma frequency and Fermi velocity", "method": {"name": "r²SCAN", "program": "The DFT code and BoltzTraP2 26.3.1", "known_error": "In our tests on 28 metals, its plasma frequencies missed the measured ones by 13% in the median and were mostly too high, most of all in the magnets Fe and FeSn, at 1.7 and 2.6 times the measured."}, "notes": ["BoltzTraP2 interpolated the bands from 5382 irreducible k-points. The sums over the Fermi surface are at 300 K, without spin–orbit coupling. The plasma frequency is Drude's, unscreened. All electrons are taken to have one mean free path λ, which isn't calculated. Correlations that make electrons heavier are left out."], "structure": {"cell": {"a": 7.309, "b": 8.123, "c": 5.224}, "sites": [["Mg", "4c", 0.0282, 0.25, 0.1041], ["Mg", "8d", 0.1704, 0.0601, 0.6209], ["Cu", "4c", 0.3732, 0.25, 0.9208]], "relaxed_in": "r²SCAN", "starting_structure": "a calculated one from the Alexandria database"}, "values": {"plasma_frequency_eV": 5.3, "rms_fermi_velocity_1e5_m_per_s": 7.61, "resistivity_times_mean_free_path_1e-16_ohm_m2": 14.3, "lowest_plasma_frequency_eV": 4.58, "highest_plasma_frequency_eV": 5.92, "resistivity_times_mean_free_path_along_best_axis_1e-16_ohm_m2": 12.2, "resistivity_times_mean_free_path_along_worst_axis_1e-16_ohm_m2": 18.1}, "ground_state": {"method": "r²SCAN", "program": "dft", "energy_above_hull_meV_per_atom": 34, "magnetic_order": "none"}, "notes_on_the_results": {"notes": ["The plasma frequency is 5.92 eV along a, 5.31 along b and 4.58 along c, with a root mean square of 5.30. On their own k-mesh, these sums have 0.36 states per eV and atom at the Fermi level.", "The resistivity times λ is 12.2 × 10⁻¹⁶ Ω m² along a, 13.9 along b and 18.1 along c, with a harmonic mean of 14.3.", "The remaining notes are on the crystal's structure and ground state.", "Another structure of this formula, one built by analogy with a form of Mg₃Au, in space group P-3c1, lies 6 meV per atom below the crystal."]}, "run_times": {"this_property": ["r²SCAN single point with band energies, 17 runs (16 atoms, 144 k-points): from 10 s (bands at 54 k-points) to 65 s (bands at 1,017 k-points) on 16 vCPUs (AMD EPYC), summing to 9.3 min.", "BoltzTraP2, band interpolation and Boltzmann transport, 5 runs (16 atoms): from 5 s (8 bands, 54 irreducible k-points) to 28 s (10 bands, 2,034 irreducible k-points) on 4 vCPUs (AMD EPYC), summing to 56 s.", "BoltzTraP2, band interpolation and Boltzmann transport (16 atoms, 10 bands, 5,382 irreducible k-points): 1.7 min on 32 vCPUs (AMD EPYC).", "Together these used 3.4 vCPU-hours."]}}